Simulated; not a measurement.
{"material": "TiGa₃ on Ge(111)", "family": "metallic compounds on silicon and germanium", "design": {"semiconductor": "Ge", "face": "(111)", "contact": "TiGa3"}, "name": "TiGa₃ on Ge(111)", "semiconductor": "Ge", "semiconductor_face": "(111)", "contact": "TiGa3", "contact_structure": "relaxed from COD 1533859", "contact_space_group": "I4/mmm", "spin": "none, so any magnetic order is left out", "terminating_element": null, "segregated_element": null, "method": "Periodic cells of alternating semiconductor and contact, each with two interfaces and its own orientation of the contact, which takes the strain. The learned potential PET-MAD chose each cell's endings and arrangement. Our DFT code then relaxed all but the semiconductor's middle in r²SCAN (PAW, 480 eV). A barrier joins r²SCAN's Fermi level to the bulk's HSE06 band edges through the electrostatic potential in that middle, with spin–orbit coupling in the valence edge. It and the interface energy are means of the cell's two interfaces. The interface energy is against the bulk semiconductor and the strained contact, whose strain energy is the learned potential's, at the chemical potentials given, which are in the middle of any range that is left free, and against the pure element for any added atoms. That with no reservoir has each cell at the potentials that favour it least, of those that the two crystals allow. A relaxation has settled once its forces are under 0.12 eV/Å and the next step promises under 0.03 eV, or once they are under 0.35 eV/Å and two steps have gained under 0.03 eV.", "check_against_measurements": {"summary": "This method failed its comparison with measurements on such contacts. Against published barriers of 12 compound contacts on Si and Ge, half of them sputtered nitrides and most with one reading, it was 0.30 eV off (root mean square). The difference between two contacts was 0.36 eV off, which is worse than the 0.26 eV of predicting none, and had the right sign in only 7 of 18 pairs that differ by 0.2 eV or more. Three of the nitrides, including the worst miss, had an amorphous layer at the interface, which the calculation lacks, but it fails without them too. SiGe and interface energies are unchecked. So these values are this method's, and aren't known to be a real contact's.", "properties": {}}, "known_limit": "In the comparison with measurements, six of the seven contacts on Ge whose electron barriers were calculated under 0.35 eV measure 0.49 to 0.60 eV. So a low calculated electron barrier on Ge, or a high one for holes, is probably not a real contact's.", "notes": ["every interface is clean and at 0 K; the search lets the outer 3 to 4 Å of each crystal mix, which for a reactive metal can take up most or all of the contact, as that may be only 11 Å thick", "the search is short and can miss the lowest arrangement, and the barriers have no image lowering or band bending", "the k-mesh is shifted to leave out the zone's centre, so states at a band's very edge aren't sampled; a negative barrier means that the Fermi level lies in the band, and its size is rough", "VASP supplied the band edges' small steps from the k-mesh to the true extrema, and the spin–orbit shift"], "caution": "Some of these results are doubtful; see the notes after them.", "electron_barrier_eV": 0.67, "hole_barrier_eV": -0.02, "hse06_band_gap_eV": 0.65, "interface_energy_J_per_m2": 1.02, "interface_energy_with_no_reservoir_J_per_m2": 1.24, "values_are": "means over the cells", "cells_without_a_result": 0, "barrier_standard_error_eV": 0.07, "barrier_standard_error_is": "from the 0.14 eV by which such a contact's cells usually scatter", "chemical_potentials_against_the_elements_eV": {"Ge": 0.0, "Ti": -0.8, "Ga": -0.27}, "cells": [{"contact_face": "(110)", "contact_strains_percent": [5.3, -0.2], "area_angstrom2": 97.6, "formula": "Ga66Ge98Ti25", "electron_barrier_eV": 0.56, "hole_barrier_eV": 0.1, "interface_energy_J_per_m2": 1.04, "rough_electron_barriers_at_the_semiconductors_upper_and_lower_faces_from_the_field_in_its_middle_eV": [0.46, 0.65], "depth_of_the_deepest_atom_whose_bonding_differs_from_the_bulks_angstrom": 4.1, "k_mesh": [4, 4, 1], "largest_force_eV_per_angstrom": 0.069, "relaxation_settled": true, "thickest_mixed_layer_angstrom": 1.3, "contact_atoms": 91, "contact_atoms_over_3.6_angstrom_from_the_semiconductors": 56, "structure_from_the_learned_potential": {"lattice_angstrom": [[-2.007, 10.427, 0.0], [-8.027, -6.951, 0.0], [1.265, 0.613, 38.116]], "species": ["Ga", "Ga", "Ga", "Ga", "Ti", "Ti", "Ti", "Ti", "Ga", "Ga", "Ga", "Ga", "Ga", "Ga", "Ga", "Ga", "Ti", "Ti", "Ti", "Ti", "Ga", "Ga", "Ga", "Ga", "Ge", "Ga", "Ge", "Ge", "Ge", "Ge", "Ge", "Ge", "Ge", "Ge", "Ge", "Ge", "Ge", "Ge", "Ge", "Ge", "Ge", "Ge", "Ge", "Ge", "Ge", "Ge", "Ge", "Ge", "Ge", "Ge", "Ge", "Ge", "Ge", "Ge", "Ge", "Ge", "Ge", "Ge", "Ge", "Ge", "Ge", "Ge", "Ge", "Ge", "Ge", "Ge", "Ge", "Ge", "Ge", "Ge", "Ge", "Ge", "Ge", "Ge", "Ge", "Ge", "Ge", "Ge", "Ge", "Ge", "Ge", "Ge", "Ge", "Ge", "Ge", "Ge", "Ge", "Ge", "Ge", "Ge", "Ge", "Ge", "Ge", "Ge", "Ge", "Ge", "Ge", "Ge", "Ge", "Ge", "Ge", "Ge", "Ge", "Ge", "Ge", "Ge", "Ge", "Ge", "Ge", "Ge", "Ge", "Ge", "Ge", "Ge", "Ge", "Ge", "Ge", "Ti", "Ga", "Ge", "Ge", "Ga", "Ge", "Ge", "Ge", "Ge", "Ga", "Ti", "Ga", "Ga", "Ti", "Ti", "Ti", "Ga", "Ga", "Ga", "Ga", "Ga", "Ga", "Ga", "Ga", "Ti", "Ti", "Ti", "Ti", "Ga", "Ga", "Ga", "Ga", "Ga", "Ga", "Ga", "Ga", "Ga", "Ga", "Ga", "Ga", "Ga", "Ga", "Ga", "Ga", "Ti", "Ti", "Ti", "Ti", "Ga", "Ga", "Ga", "Ga", "Ga", "Ga", "Ga", "Ga", "Ga", "Ga", "Ga", "Ga", "Ti", "Ti", "Ti", "Ti", "Ga", "Ga", "Ga", "Ga", "Ga", "Ga", "Ga", "Ga"], "cartesian_positions_angstrom": [[-7.919, -0.665, -15.348], [-6.94, -5.912, -15.338], [-2.901, -2.448, -15.333], [-3.901, 2.804, -15.322], [-4.921, -4.19, -15.296], [-5.92, 1.071, -15.241], [-1.886, 4.538, -15.277], [-0.929, -0.679, -15.177], [-5.374, -1.587, -14.17], [-4.404, 5.384, -14.109], [-7.393, -3.336, -14.063], [-3.456, 0.264, -14.02], [-6.464, 3.646, -14.008], [-1.417, 1.988, -13.973], [-2.399, 7.164, -13.905], [-8.461, 1.916, -13.852], [-7.687, -0.903, -12.76], [-3.003, -2.352, -12.719], [-6.95, -5.818, -12.718], [-3.946, 2.829, -12.678], [-5.972, 1.094, -12.415], [-6.812, 6.134, -12.434], [-1.911, 4.64, -12.464], [-1.168, -0.402, -12.372], [-5.332, -1.572, -11.67], [-4.413, 5.302, -11.54], [-7.21, -3.457, -11.338], [-6.378, 3.596, -11.2], [-3.533, 0.36, -11.21], [-1.674, 2.388, -11.141], [-3.288, 7.432, -10.884], [-8.788, 0.428, -10.899], [-9.01, 2.905, -10.829], [-6.137, -3.46, -8.84], [-1.976, 3.371, -8.737], [-3.961, 0.04, -8.714], [-6.07, 3.526, -8.676], [-3.986, 7.002, -8.552], [-8.087, -0.009, -8.565], [-9.939, 3.422, -8.564], [-4.089, -2.307, -7.882], [-3.986, 4.604, -7.863], [-6.02, 1.176, -7.853], [-8.06, -2.35, -7.806], [-1.96, 1.12, -7.778], [-8.027, 4.716, -7.776], [-1.993, 8.114, -7.669], [-8.027, -2.317, -5.325], [-2.007, 8.11, -5.325], [-6.02, 1.158, -5.325], [-8.027, 4.634, -5.325], [-2.007, 1.158, -5.325], [-4.013, 4.634, -5.325], [-4.013, -2.317, -5.325], [-6.02, -1.158, -4.506], [-8.027, 2.317, -4.506], [-4.013, 2.317, -4.506], [-6.02, 5.793, -4.506], [-8.027, -4.634, -4.506], [-2.007, 5.793, -4.506], [-2.007, -1.158, -4.506], [-6.02, -1.158, -2.048], [-8.027, 2.317, -2.048], [-4.013, 2.317, -2.048], [-6.02, 5.793, -2.048], [-8.027, -4.634, -2.048], [-2.007, 5.793, -2.048], [-2.007, -1.158, -2.048], [-4.013, 0.0, -1.229], [-6.02, 3.476, -1.229], [-2.007, 3.476, -1.229], [-4.013, 6.951, -1.229], [-6.02, -3.476, -1.229], [-8.027, 0.0, -1.229], [-2.007, 10.427, -1.229], [-4.013, 0.0, 1.229], [-6.02, 3.476, 1.229], [-2.007, 3.476, 1.229], [-4.013, 6.951, 1.229], [-6.02, -3.476, 1.229], [-8.027, 0.0, 1.229], [0.0, 0.0, 1.229], [-2.007, 1.158, 2.048], [-4.013, 4.634, 2.048], [-8.027, -2.317, 2.048], [-2.007, 8.11, 2.048], [-4.013, -2.317, 2.048], [-6.02, 1.158, 2.048], [-8.027, 4.634, 2.048], [-2.007, 1.158, 4.506], [-4.013, 4.634, 4.506], [-8.027, -2.317, 4.506], [-2.007, 8.11, 4.506], [-4.013, -2.317, 4.506], [-6.02, 1.158, 4.506], [-8.027, 4.634, 4.506], [-8.027, -4.634, 5.325], [-2.007, 5.793, 5.325], [-6.02, -1.158, 5.325], [-8.027, 2.317, 5.325], [-2.007, -1.158, 5.325], [-4.013, 2.317, 5.325], [-6.02, 5.793, 5.325], [-2.017, 5.744, 7.736], [-8.037, -4.708, 7.764], [-6.115, -1.106, 7.772], [-8.047, 2.411, 7.784], [-6.021, 5.798, 7.809], [-1.912, -1.158, 7.842], [-3.972, 2.291, 7.844], [-4.023, -0.103, 8.574], [-8.147, 0.091, 8.586], [-6.058, -3.426, 8.581], [-3.978, 6.913, 8.619], [-5.98, 3.476, 8.703], [-1.992, 3.492, 8.783], [-9.971, 3.45, 8.984], [-8.227, -4.54, 10.388], [-3.3, 6.159, 10.929], [-9.008, 0.547, 10.934], [-4.126, -0.793, 10.968], [-5.14, 4.342, 11.036], [-6.264, -2.828, 11.03], [-6.994, 2.44, 11.13], [-2.098, 0.849, 11.173], [-2.602, 3.406, 11.779], [-7.74, 5.15, 11.904], [-9.575, 3.239, 11.911], [-3.685, 8.621, 12.012], [-6.564, -0.178, 12.029], [-5.754, 6.961, 12.233], [-8.682, -1.848, 12.201], [-4.609, 1.697, 12.32], [-8.116, -4.477, 13.278], [-3.164, 6.006, 13.56], [-9.162, 0.759, 13.594], [-5.208, 4.283, 13.637], [-4.136, -0.974, 13.662], [-7.178, 2.535, 13.688], [-6.121, -2.712, 13.672], [-2.169, 0.79, 13.709], [-2.664, 3.406, 14.784], [-6.653, -0.093, 14.834], [-7.648, 5.139, 14.843], [-3.649, 8.615, 14.852], [-9.683, 3.429, 14.716], [-8.62, -1.888, 14.827], [-5.6, 6.824, 14.871], [-4.666, 1.674, 14.912], [-5.146, 4.264, 16.241], [-9.168, 0.791, 16.212], [-4.154, -0.952, 16.238], [-8.157, -4.449, 16.08], [-3.127, 5.986, 16.186], [-7.171, 2.526, 16.27], [-2.131, 0.783, 16.265], [-6.159, -2.701, 16.247], [-7.657, 5.126, 17.492], [-3.618, 8.588, 17.495], [-6.663, -0.081, 17.492], [-2.622, 3.371, 17.477], [-4.654, 1.658, 17.552], [-8.669, -1.822, 17.501], [-5.65, 6.871, 17.528], [-9.67, 3.402, 17.489], [-7.163, 2.528, 18.906], [-3.14, 5.997, 18.816], [-6.163, -2.688, 18.844], [-2.133, 0.791, 18.87], [-5.149, 4.26, 18.852], [-9.162, 0.787, 18.868], [-4.144, -0.95, 18.824], [-8.158, -4.431, 18.805], [-9.654, 3.38, 20.201], [-5.649, 6.862, 20.166], [-8.655, -1.827, 20.165], [-4.65, 1.662, 20.199], [-6.656, -0.08, 20.131], [-2.647, 3.398, 20.139], [-7.666, 5.135, 20.136], [-3.651, 8.612, 20.14], [-9.162, 0.793, 21.525], [-5.165, 4.264, 21.478], [-8.168, -4.426, 21.475], [-4.152, -0.945, 21.411], [-7.166, 2.526, 21.569], [-3.143, 6.007, 21.441], [-6.164, -2.69, 21.454], [-2.13, 0.788, 21.481]]}, "structure_relaxed_in_r2scan": {"lattice_angstrom": [[-2.007, 10.427, 0.0], [-8.027, -6.951, 0.0], [1.264, 0.595, 38.092]], "species": ["Ga", "Ga", "Ga", "Ga", "Ti", "Ti", "Ti", "Ti", "Ga", "Ga", "Ga", "Ga", "Ga", "Ga", "Ga", "Ga", "Ti", "Ti", "Ti", "Ti", "Ga", "Ga", "Ga", "Ga", "Ge", "Ga", "Ge", "Ge", "Ge", "Ge", "Ge", "Ge", "Ge", "Ge", "Ge", "Ge", "Ge", "Ge", "Ge", "Ge", "Ge", "Ge", "Ge", "Ge", "Ge", "Ge", "Ge", "Ge", "Ge", "Ge", "Ge", "Ge", "Ge", "Ge", "Ge", "Ge", "Ge", "Ge", "Ge", "Ge", "Ge", "Ge", "Ge", "Ge", "Ge", "Ge", "Ge", "Ge", "Ge", "Ge", "Ge", "Ge", "Ge", "Ge", "Ge", "Ge", "Ge", "Ge", "Ge", "Ge", "Ge", "Ge", "Ge", "Ge", "Ge", "Ge", "Ge", "Ge", "Ge", "Ge", "Ge", "Ge", "Ge", "Ge", "Ge", "Ge", "Ge", "Ge", "Ge", "Ge", "Ge", "Ge", "Ge", "Ge", "Ge", "Ge", "Ge", "Ge", "Ge", "Ge", "Ge", "Ge", "Ge", "Ge", "Ge", "Ge", "Ge", "Ti", "Ga", "Ge", "Ge", "Ga", "Ge", "Ge", "Ge", "Ge", "Ga", "Ti", "Ga", "Ga", "Ti", "Ti", "Ti", "Ga", "Ga", "Ga", "Ga", "Ga", "Ga", "Ga", "Ga", "Ti", "Ti", "Ti", "Ti", "Ga", "Ga", "Ga", "Ga", "Ga", "Ga", "Ga", "Ga", "Ga", "Ga", "Ga", "Ga", "Ga", "Ga", "Ga", "Ga", "Ti", "Ti", "Ti", "Ti", "Ga", "Ga", "Ga", "Ga", "Ga", "Ga", "Ga", "Ga", "Ga", "Ga", "Ga", "Ga", "Ti", "Ti", "Ti", "Ti", "Ga", "Ga", "Ga", "Ga", "Ga", "Ga", "Ga", "Ga"], "cartesian_positions_angstrom": [[-7.906, -0.662, -15.327], [-6.965, -5.894, -15.334], [-2.928, -2.433, -15.316], [-3.901, 2.825, -15.323], [-4.93, -4.195, -15.303], [-5.913, 1.076, -15.238], [-1.898, 4.57, -15.258], [-0.926, -0.685, -15.184], [-5.388, -1.58, -14.149], [-4.415, 5.392, -14.105], [-7.404, -3.341, -14.033], [-3.454, 0.276, -13.99], [-6.474, 3.651, -14.001], [-1.423, 1.993, -13.96], [-2.404, 7.175, -13.938], [-8.443, 1.934, -13.851], [-7.659, -0.917, -12.728], [-2.998, -2.348, -12.695], [-6.938, -5.84, -12.718], [-3.919, 2.843, -12.675], [-5.972, 1.141, -12.391], [-6.813, 6.122, -12.417], [-1.897, 4.667, -12.443], [-1.19, -0.395, -12.335], [-5.319, -1.577, -11.658], [-4.41, 5.308, -11.573], [-7.176, -3.488, -11.28], [-6.38, 3.624, -11.176], [-3.56, 0.431, -11.191], [-1.672, 2.41, -11.107], [-3.289, 7.461, -10.872], [-8.777, 0.448, -10.883], [-9.013, 2.917, -10.798], [-6.143, -3.477, -8.808], [-1.974, 3.358, -8.701], [-3.971, 0.028, -8.703], [-6.08, 3.521, -8.655], [-3.984, 6.991, -8.541], [-8.086, -0.01, -8.55], [-9.957, 3.415, -8.547], [-4.087, -2.32, -7.892], [-3.99, 4.591, -7.876], [-6.021, 1.172, -7.851], [-8.053, -2.349, -7.802], [-1.974, 1.102, -7.772], [-8.035, 4.696, -7.768], [-1.995, 8.104, -7.669], [-8.027, -2.317, -5.325], [-2.007, 8.11, -5.325], [-6.02, 1.158, -5.325], [-8.027, 4.634, -5.325], [-2.007, 1.158, -5.325], [-4.013, 4.634, -5.325], [-4.013, -2.317, -5.325], [-6.02, -1.158, -4.506], [-8.027, 2.317, -4.506], [-4.013, 2.317, -4.506], [-6.02, 5.793, -4.506], [-8.027, -4.634, -4.506], [-2.007, 5.793, -4.506], [-2.007, -1.158, -4.506], [-6.02, -1.158, -2.048], [-8.027, 2.317, -2.048], [-4.013, 2.317, -2.048], [-6.02, 5.793, -2.048], [-8.027, -4.634, -2.048], [-2.007, 5.793, -2.048], [-2.007, -1.158, -2.048], [-4.013, 0.0, -1.229], [-6.02, 3.476, -1.229], [-2.007, 3.476, -1.229], [-4.013, 6.951, -1.229], [-6.02, -3.476, -1.229], [-8.027, 0.0, -1.229], [-2.007, 10.427, -1.229], [-4.013, 0.0, 1.229], [-6.02, 3.476, 1.229], [-2.007, 3.476, 1.229], [-4.013, 6.951, 1.229], [-6.02, -3.476, 1.229], [-8.027, 0.0, 1.229], [0.0, 0.0, 1.229], [-2.007, 1.158, 2.048], [-4.013, 4.634, 2.048], [-8.027, -2.317, 2.048], [-2.007, 8.11, 2.048], [-4.013, -2.317, 2.048], [-6.02, 1.158, 2.048], [-8.027, 4.634, 2.048], [-2.007, 1.158, 4.506], [-4.013, 4.634, 4.506], [-8.027, -2.317, 4.506], [-2.007, 8.11, 4.506], [-4.013, -2.317, 4.506], [-6.02, 1.158, 4.506], [-8.027, 4.634, 4.506], [-8.027, -4.634, 5.325], [-2.007, 5.793, 5.325], [-6.02, -1.158, 5.325], [-8.027, 2.317, 5.325], [-2.007, -1.158, 5.325], [-4.013, 2.317, 5.325], [-6.02, 5.793, 5.325], [-2.012, 5.717, 7.731], [-8.02, -4.728, 7.766], [-6.114, -1.105, 7.77], [-8.031, 2.418, 7.787], [-6.02, 5.804, 7.808], [-1.882, -1.162, 7.853], [-3.954, 2.283, 7.842], [-4.003, -0.116, 8.571], [-8.157, 0.091, 8.554], [-6.052, -3.422, 8.565], [-3.967, 6.899, 8.608], [-5.954, 3.48, 8.672], [-1.962, 3.464, 8.757], [-9.938, 3.443, 8.999], [-8.216, -4.554, 10.418], [-3.33, 6.186, 10.941], [-9.029, 0.555, 10.892], [-4.116, -0.861, 10.956], [-5.153, 4.32, 11.022], [-6.295, -2.803, 11.011], [-6.976, 2.418, 11.137], [-2.098, 0.858, 11.152], [-2.624, 3.416, 11.761], [-7.74, 5.181, 11.962], [-9.54, 3.232, 11.942], [-3.706, 8.656, 12.013], [-6.567, -0.186, 11.998], [-5.741, 6.956, 12.228], [-8.702, -1.866, 12.158], [-4.59, 1.653, 12.287], [-8.152, -4.46, 13.318], [-3.155, 6.002, 13.569], [-9.141, 0.76, 13.561], [-5.198, 4.278, 13.646], [-4.153, -0.977, 13.653], [-7.179, 2.538, 13.688], [-6.088, -2.736, 13.664], [-2.187, 0.797, 13.703], [-2.657, 3.399, 14.782], [-6.649, -0.099, 14.859], [-7.641, 5.131, 14.842], [-3.638, 8.611, 14.836], [-9.693, 3.441, 14.747], [-8.64, -1.862, 14.807], [-5.599, 6.831, 14.874], [-4.67, 1.669, 14.898], [-5.148, 4.253, 16.244], [-9.164, 0.792, 16.202], [-4.159, -0.955, 16.227], [-8.159, -4.447, 16.095], [-3.124, 5.998, 16.192], [-7.181, 2.534, 16.259], [-2.127, 0.784, 16.256], [-6.162, -2.708, 16.245], [-7.662, 5.13, 17.49], [-3.641, 8.617, 17.494], [-6.668, -0.077, 17.499], [-2.641, 3.39, 17.468], [-4.651, 1.65, 17.531], [-8.66, -1.828, 17.483], [-5.641, 6.868, 17.522], [-9.663, 3.394, 17.488], [-7.165, 2.527, 18.898], [-3.141, 5.996, 18.815], [-6.16, -2.694, 18.848], [-2.129, 0.784, 18.866], [-5.15, 4.258, 18.839], [-9.166, 0.789, 18.853], [-4.148, -0.951, 18.817], [-8.153, -4.438, 18.794], [-9.667, 3.389, 20.18], [-5.655, 6.864, 20.154], [-8.656, -1.819, 20.15], [-4.666, 1.679, 20.179], [-6.652, -0.081, 20.126], [-2.639, 3.391, 20.126], [-7.66, 5.127, 20.124], [-3.642, 8.604, 20.136], [-9.159, 0.789, 21.498], [-5.156, 4.255, 21.455], [-8.172, -4.425, 21.475], [-4.145, -0.951, 21.408], [-7.165, 2.529, 21.552], [-3.136, 6.0, 21.428], [-6.156, -2.697, 21.452], [-2.134, 0.78, 21.473]]}}, {"contact_face": "(101)", "contact_strains_percent": [4.0, -6.2], "area_angstrom2": 69.7, "formula": "Ga41Ge73Ti16", "electron_barrier_eV": 0.63, "hole_barrier_eV": 0.03, "interface_energy_J_per_m2": 0.91, "rough_electron_barriers_at_the_semiconductors_upper_and_lower_faces_from_the_field_in_its_middle_eV": [0.68, 0.57], "k_mesh": [4, 4, 1], "largest_force_eV_per_angstrom": 0.08, "relaxation_settled": true, "thickest_mixed_layer_angstrom": 1.8, "contact_atoms": 57, "contact_atoms_over_3.6_angstrom_from_the_semiconductors": 31, "structure_from_the_learned_potential": {"lattice_angstrom": [[0.0, 6.951, 0.0], [-10.033, -3.476, 0.0], [-4.916, -1.432, 36.791]], "species": ["Ga", "Ga", "Ga", "Ga", "Ga", "Ga", "Ga", "Ga", "Ga", "Ga", "Ga", "Ga", "Ti", "Ti", "Ti", "Ti", "Ge", "Ge", "Ge", "Ge", "Ge", "Ge", "Ge", "Ge", "Ga", "Ge", "Ge", "Ge", "Ge", "Ge", "Ge", "Ge", "Ge", "Ge", "Ge", "Ge", "Ge", "Ge", "Ge", "Ge", "Ge", "Ge", "Ge", "Ge", "Ge", "Ge", "Ge", "Ge", "Ge", "Ge", "Ge", "Ge", "Ge", "Ge", "Ge", "Ge", "Ge", "Ge", "Ge", "Ge", "Ge", "Ge", "Ge", "Ge", "Ge", "Ge", "Ge", "Ge", "Ge", "Ge", "Ge", "Ge", "Ge", "Ge", "Ge", "Ge", "Ge", "Ge", "Ge", "Ge", "Ge", "Ge", "Ge", "Ge", "Ge", "Ga", "Ge", "Ge", "Ge", "Ge", "Ga", "Ga", "Ga", "Ge", "Ti", "Ti", "Ti", "Ti", "Ga", "Ga", "Ga", "Ga", "Ga", "Ga", "Ga", "Ga", "Ga", "Ga", "Ga", "Ga", "Ti", "Ti", "Ti", "Ti", "Ga", "Ga", "Ga", "Ga", "Ga", "Ga", "Ga", "Ga", "Ga", "Ga", "Ga", "Ga", "Ti", "Ti", "Ti", "Ti"], "cartesian_positions_angstrom": [[-5.57, -1.692, -15.843], [-8.111, 2.635, -15.797], [-3.094, 0.9, -15.798], [-0.606, 3.478, -15.798], [-2.859, 5.274, -14.94], [-7.873, 0.077, -14.853], [-5.328, 2.698, -14.838], [-0.271, 0.855, -14.833], [-7.39, -2.475, -14.1], [-5.053, 0.115, -14.062], [-9.975, 1.751, -14.006], [-2.473, 2.612, -13.988], [-2.179, 0.032, -13.097], [-7.178, 1.82, -13.031], [-4.584, 4.515, -13.027], [-9.66, -0.844, -13.047], [-1.824, 4.503, -12.441], [-8.977, 3.549, -12.37], [-4.319, 1.89, -12.266], [-6.537, -0.904, -12.139], [-6.129, 3.367, -11.182], [-3.922, -0.374, -11.149], [-8.312, 0.435, -11.083], [-0.83, 0.529, -10.926], [-0.901, 3.027, -10.732], [-6.005, 3.449, -8.704], [-3.989, -0.028, -8.674], [-8.018, 0.05, -8.658], [-0.054, 0.037, -8.617], [-1.945, 3.451, -8.576], [-8.015, -2.301, -7.853], [-4.003, 4.619, -7.829], [-5.993, 1.148, -7.816], [-10.013, 1.184, -7.762], [-2.029, 1.159, -7.728], [-8.027, -2.317, -5.325], [-4.013, 4.634, -5.325], [-6.02, 1.158, -5.325], [0.0, 4.634, -5.325], [-2.007, 1.158, -5.325], [-6.02, -1.158, -4.506], [-2.007, 5.793, -4.506], [-4.013, 2.317, -4.506], [-8.027, 2.317, -4.506], [0.0, 2.317, -4.506], [-6.02, -1.158, -2.048], [-2.007, 5.793, -2.048], [-4.013, 2.317, -2.048], [-8.027, 2.317, -2.048], [0.0, 2.317, -2.048], [-4.013, 0.0, -1.229], [0.0, 6.951, -1.229], [-2.007, 3.476, -1.229], [-6.02, 3.476, -1.229], [-8.027, 0.0, -1.229], [-4.013, 0.0, 1.229], [0.0, 6.951, 1.229], [-2.007, 3.476, 1.229], [-6.02, 3.476, 1.229], [-8.027, 0.0, 1.229], [-2.007, 1.158, 2.048], [-8.027, -2.317, 2.048], [0.0, 4.634, 2.048], [-4.013, 4.634, 2.048], [-6.02, 1.158, 2.048], [-2.007, 1.158, 4.506], [-8.027, -2.317, 4.506], [0.0, 4.634, 4.506], [-4.013, 4.634, 4.506], [-6.02, 1.158, 4.506], [0.0, 2.317, 5.325], [-6.02, -1.158, 5.325], [-8.027, 2.317, 5.325], [-2.007, 5.793, 5.325], [-4.013, 2.317, 5.325], [-5.981, -1.144, 7.739], [-8.046, 2.285, 7.752], [-2.041, 5.805, 7.807], [-4.027, 2.329, 7.836], [-0.006, 2.305, 7.843], [-6.093, 3.51, 8.57], [-0.01, 6.899, 8.628], [-7.97, -0.04, 8.624], [-2.018, 3.503, 8.692], [-4.018, 0.033, 8.712], [-7.217, 3.96, 10.685], [-7.317, -0.505, 10.967], [-9.768, 3.078, 11.048], [-1.96, 3.602, 11.168], [-3.98, 0.365, 11.228], [-1.481, 1.117, 12.026], [-9.353, 0.105, 12.118], [-3.878, 5.04, 12.198], [-6.292, 2.531, 12.421], [-8.497, -2.52, 12.984], [-0.997, 5.317, 12.994], [-3.574, 2.545, 13.049], [-5.912, 0.075, 13.068], [-8.238, 1.813, 13.932], [-5.676, 4.453, 13.96], [-3.046, 0.056, 13.998], [-0.686, 2.657, 14.045], [-2.852, 4.437, 14.774], [-7.865, -0.726, 14.771], [-0.27, 0.089, 14.813], [-5.29, 1.801, 14.942], [-7.529, 3.573, 15.719], [-4.997, -0.771, 15.732], [-10.068, 0.987, 15.749], [-2.53, 1.843, 15.763], [-9.684, -1.572, 16.605], [-7.204, 1.016, 16.618], [-2.15, -0.724, 16.611], [-4.657, 3.639, 16.628], [-9.347, 2.817, 17.481], [-6.822, -1.536, 17.454], [-1.835, 3.678, 17.501], [-4.327, 1.064, 17.522], [-6.533, 2.827, 18.374], [-4.005, 5.433, 18.389], [-9.051, 0.225, 18.381], [-1.51, 1.099, 18.378], [-8.688, -2.362, 19.215], [-6.215, 0.219, 19.246], [-1.178, 5.448, 19.247], [-3.702, 2.838, 19.268], [-0.862, 2.904, 20.168], [-8.387, 2.014, 20.151], [-3.352, 0.284, 20.162], [-5.864, 4.62, 20.15]]}, "structure_relaxed_in_r2scan": {"lattice_angstrom": [[0.0, 6.951, 0.0], [-10.033, -3.476, 0.0], [-4.84, -1.446, 36.841]], "species": ["Ga", "Ga", "Ga", "Ga", "Ga", "Ga", "Ga", "Ga", "Ga", "Ga", "Ga", "Ga", "Ti", "Ti", "Ti", "Ti", "Ge", "Ge", "Ge", "Ge", "Ge", "Ge", "Ge", "Ge", "Ga", "Ge", "Ge", "Ge", "Ge", "Ge", "Ge", "Ge", "Ge", "Ge", "Ge", "Ge", "Ge", "Ge", "Ge", "Ge", "Ge", "Ge", "Ge", "Ge", "Ge", "Ge", "Ge", "Ge", "Ge", "Ge", "Ge", "Ge", "Ge", "Ge", "Ge", "Ge", "Ge", "Ge", "Ge", "Ge", "Ge", "Ge", "Ge", "Ge", "Ge", "Ge", "Ge", "Ge", "Ge", "Ge", "Ge", "Ge", "Ge", "Ge", "Ge", "Ge", "Ge", "Ge", "Ge", "Ge", "Ge", "Ge", "Ge", "Ge", "Ge", "Ga", "Ge", "Ge", "Ge", "Ge", "Ga", "Ga", "Ga", "Ge", "Ti", "Ti", "Ti", "Ti", "Ga", "Ga", "Ga", "Ga", "Ga", "Ga", "Ga", "Ga", "Ga", "Ga", "Ga", "Ga", "Ti", "Ti", "Ti", "Ti", "Ga", "Ga", "Ga", "Ga", "Ga", "Ga", "Ga", "Ga", "Ga", "Ga", "Ga", "Ga", "Ti", "Ti", "Ti", "Ti"], "cartesian_positions_angstrom": [[-5.591, -1.691, -15.86], [-8.119, 2.627, -15.823], [-3.12, 0.874, -15.835], [-0.613, 3.469, -15.837], [-2.848, 5.245, -14.953], [-7.864, 0.063, -14.839], [-5.341, 2.71, -14.86], [-0.276, 0.846, -14.849], [-7.438, -2.468, -14.12], [-5.063, 0.113, -14.06], [-9.98, 1.758, -14.03], [-2.496, 2.618, -14.054], [-2.167, 0.015, -13.112], [-7.155, 1.834, -13.026], [-4.572, 4.497, -13.017], [-9.703, -0.842, -13.034], [-1.801, 4.458, -12.45], [-8.998, 3.524, -12.366], [-4.311, 1.884, -12.228], [-6.558, -0.953, -12.094], [-6.104, 3.326, -11.13], [-3.89, -0.379, -11.127], [-8.275, 0.443, -11.04], [-0.842, 0.561, -10.92], [-0.859, 3.052, -10.687], [-6.011, 3.468, -8.668], [-3.987, -0.021, -8.651], [-8.017, 0.054, -8.624], [-0.057, 0.042, -8.613], [-1.951, 3.461, -8.558], [-8.029, -2.301, -7.843], [-3.998, 4.622, -7.818], [-5.99, 1.154, -7.81], [-10.016, 1.185, -7.752], [-2.023, 1.161, -7.725], [-8.027, -2.317, -5.325], [-4.013, 4.634, -5.325], [-6.02, 1.158, -5.325], [0.0, 4.634, -5.325], [-2.007, 1.158, -5.325], [-6.02, -1.158, -4.506], [-2.007, 5.793, -4.506], [-4.013, 2.317, -4.506], [-8.027, 2.317, -4.506], [0.0, 2.317, -4.506], [-6.02, -1.158, -2.048], [-2.007, 5.793, -2.048], [-4.013, 2.317, -2.048], [-8.027, 2.317, -2.048], [0.0, 2.317, -2.048], [-4.013, 0.0, -1.229], [0.0, 6.951, -1.229], [-2.007, 3.476, -1.229], [-6.02, 3.476, -1.229], [-8.027, 0.0, -1.229], [-4.013, 0.0, 1.229], [0.0, 6.951, 1.229], [-2.007, 3.476, 1.229], [-6.02, 3.476, 1.229], [-8.027, 0.0, 1.229], [-2.007, 1.158, 2.048], [-8.027, -2.317, 2.048], [0.0, 4.634, 2.048], [-4.013, 4.634, 2.048], [-6.02, 1.158, 2.048], [-2.007, 1.158, 4.506], [-8.027, -2.317, 4.506], [0.0, 4.634, 4.506], [-4.013, 4.634, 4.506], [-6.02, 1.158, 4.506], [0.0, 2.317, 5.325], [-6.02, -1.158, 5.325], [-8.027, 2.317, 5.325], [-2.007, 5.793, 5.325], [-4.013, 2.317, 5.325], [-5.995, -1.141, 7.732], [-8.044, 2.295, 7.746], [-2.044, 5.808, 7.805], [-4.037, 2.333, 7.825], [-0.005, 2.316, 7.834], [-6.085, 3.508, 8.557], [-0.011, 6.906, 8.592], [-7.976, -0.036, 8.61], [-2.029, 3.495, 8.661], [-4.027, 0.034, 8.688], [-7.228, 3.974, 10.651], [-7.312, -0.497, 10.955], [-9.78, 3.099, 11.006], [-2.005, 3.6, 11.119], [-4.057, 0.365, 11.196], [-1.444, 1.138, 12.063], [-9.39, 0.078, 12.074], [-3.844, 5.038, 12.165], [-6.356, 2.547, 12.426], [-8.486, -2.531, 12.968], [-1.013, 5.334, 12.965], [-3.601, 2.516, 13.028], [-5.942, 0.078, 13.09], [-8.268, 1.799, 13.928], [-5.634, 4.451, 13.981], [-3.046, 0.038, 13.989], [-0.655, 2.658, 14.061], [-2.857, 4.426, 14.765], [-7.889, -0.722, 14.775], [-0.295, 0.108, 14.804], [-5.358, 1.846, 14.927], [-7.542, 3.585, 15.73], [-4.998, -0.751, 15.747], [-10.07, 0.996, 15.774], [-2.544, 1.848, 15.764], [-9.675, -1.575, 16.611], [-7.19, 1.014, 16.62], [-2.135, -0.722, 16.62], [-4.647, 3.636, 16.638], [-9.31, 2.795, 17.497], [-6.795, -1.556, 17.465], [-1.805, 3.661, 17.524], [-4.296, 1.063, 17.533], [-6.508, 2.824, 18.389], [-3.999, 5.447, 18.394], [-9.034, 0.219, 18.392], [-1.489, 1.101, 18.396], [-8.684, -2.366, 19.225], [-6.201, 0.218, 19.258], [-1.171, 5.458, 19.251], [-3.689, 2.858, 19.28], [-0.818, 2.899, 20.205], [-8.336, 1.993, 20.161], [-3.313, 0.283, 20.198], [-5.815, 4.608, 20.181]]}}, {"contact_face": "(101)", "contact_strains_percent": [-0.3, -6.2], "area_angstrom2": 83.7, "formula": "Ga54Ge96Ti15", "electron_barrier_eV": 0.76, "hole_barrier_eV": -0.11, "interface_energy_J_per_m2": 1.1, "k_mesh": [4, 2, 1], "largest_force_eV_per_angstrom": 0.101, "relaxation_settled": true, "thickest_mixed_layer_angstrom": 2.3, "contact_atoms": 69, "contact_atoms_over_3.6_angstrom_from_the_semiconductors": 53, "structure_from_the_learned_potential": {"lattice_angstrom": [[0.0, 6.951, 0.0], [-12.04, 0.0, 0.0], [2.989, 1.423, 40.079]], "species": ["Ti", "Ti", "Ti", "Ti", "Ti", "Ga", "Ga", "Ga", "Ga", "Ga", "Ga", "Ga", "Ga", "Ga", "Ga", "Ga", "Ge", "Ge", "Ge", "Ge", "Ge", "Ge", "Ge", "Ge", "Ge", "Ge", "Ge", "Ge", "Ge", "Ge", "Ge", "Ge", "Ge", "Ge", "Ge", "Ge", "Ge", "Ge", "Ge", "Ge", "Ge", "Ge", "Ge", "Ge", "Ge", "Ge", "Ge", "Ge", "Ge", "Ge", "Ge", "Ge", "Ge", "Ge", "Ge", "Ge", "Ge", "Ge", "Ge", "Ge", "Ge", "Ge", "Ge", "Ge", "Ge", "Ge", "Ge", "Ge", "Ge", "Ge", "Ge", "Ge", "Ge", "Ge", "Ge", "Ge", "Ge", "Ge", "Ge", "Ge", "Ge", "Ge", "Ge", "Ge", "Ge", "Ge", "Ge", "Ge", "Ge", "Ge", "Ge", "Ge", "Ge", "Ge", "Ge", "Ge", "Ge", "Ge", "Ge", "Ge", "Ge", "Ge", "Ge", "Ge", "Ge", "Ge", "Ge", "Ga", "Ge", "Ge", "Ge", "Ge", "Ga", "Ge", "Ga", "Ga", "Ga", "Ga", "Ga", "Ga", "Ga", "Ga", "Ga", "Ga", "Ga", "Ti", "Ti", "Ti", "Ti", "Ti", "Ga", "Ga", "Ga", "Ga", "Ga", "Ga", "Ga", "Ga", "Ga", "Ga", "Ga", "Ga", "Ga", "Ga", "Ga", "Ti", "Ti", "Ti", "Ti", "Ti", "Ga", "Ga", "Ga", "Ga", "Ga", "Ga", "Ga", "Ga", "Ga", "Ga", "Ga", "Ga", "Ga", "Ga", "Ga"], "cartesian_positions_angstrom": [[-5.29, 0.393, -16.411], [-7.642, 4.498, -16.38], [-0.396, 5.744, -16.322], [-2.812, 3.119, -16.324], [-10.116, 1.601, -16.297], [-10.163, 4.094, -15.459], [-3.542, 5.653, -15.462], [-7.965, 0.103, -15.482], [-1.069, 1.076, -15.319], [-5.58, 3.066, -15.444], [-8.085, 2.536, -14.478], [-10.405, 6.467, -14.504], [-0.274, 3.233, -14.419], [-6.022, 5.633, -14.376], [-3.783, 1.519, -14.352], [-1.533, 5.498, -14.055], [-10.048, 5.888, -12.062], [-0.02, 2.42, -11.99], [-8.011, 2.345, -12.005], [-6.012, 5.75, -11.93], [-3.976, 2.221, -11.953], [-2.006, 5.762, -11.733], [-10.023, 3.551, -11.165], [-8.028, 6.972, -11.145], [-5.991, 3.431, -11.113], [-12.021, 0.074, -11.084], [-2.023, 3.427, -10.991], [-4.044, 6.915, -11.008], [-10.023, 3.508, -8.67], [-8.028, 6.959, -8.66], [-6.015, 3.454, -8.638], [-12.016, 0.035, -8.615], [-2.008, 3.453, -8.554], [-4.022, 6.928, -8.568], [-8.017, 4.643, -7.806], [-12.029, 4.651, -7.799], [-10.013, 1.191, -7.798], [-6.029, 1.15, -7.783], [-4.024, 4.611, -7.77], [-2.004, 1.138, -7.768], [-6.02, 1.158, -5.325], [-8.027, 4.634, -5.325], [-2.007, 1.158, -5.325], [-4.013, 4.634, -5.325], [-10.033, 1.158, -5.325], [0.0, 4.634, -5.325], [-4.013, 2.317, -4.506], [-6.02, 5.793, -4.506], [0.0, 2.317, -4.506], [-2.007, 5.793, -4.506], [-8.027, 2.317, -4.506], [-10.033, 5.793, -4.506], [-4.013, 2.317, -2.048], [-6.02, 5.793, -2.048], [0.0, 2.317, -2.048], [-2.007, 5.793, -2.048], [-8.027, 2.317, -2.048], [-10.033, 5.793, -2.048], [-2.007, 3.476, -1.229], [-4.013, 6.951, -1.229], [-10.033, 3.476, -1.229], [0.0, 6.951, -1.229], [-6.02, 3.476, -1.229], [-8.027, 6.951, -1.229], [-2.007, 3.476, 1.229], [-4.013, 6.951, 1.229], [-10.033, 3.476, 1.229], [0.0, 6.951, 1.229], [-6.02, 3.476, 1.229], [-8.027, 6.951, 1.229], [0.0, 4.634, 2.048], [-2.007, 1.158, 2.048], [-8.027, 4.634, 2.048], [-10.033, 1.158, 2.048], [-4.013, 4.634, 2.048], [-6.02, 1.158, 2.048], [0.0, 4.634, 4.506], [-2.007, 1.158, 4.506], [-8.027, 4.634, 4.506], [-10.033, 1.158, 4.506], [-4.013, 4.634, 4.506], [-6.02, 1.158, 4.506], [-10.033, 5.793, 5.325], [0.0, 2.317, 5.325], [-6.02, 5.793, 5.325], [-8.027, 2.317, 5.325], [-2.007, 5.793, 5.325], [-4.013, 2.317, 5.325], [-10.06, 5.817, 7.769], [-8.018, 2.336, 7.788], [-6.015, 5.793, 7.795], [-2.011, 5.766, 7.783], [-3.995, 2.324, 7.799], [-0.028, 2.296, 7.793], [-10.06, 3.494, 8.535], [-8.037, 0.007, 8.584], [-3.994, 6.951, 8.607], [-5.995, 3.477, 8.659], [-0.039, 6.928, 8.654], [-2.003, 3.474, 8.696], [-10.087, 3.485, 10.956], [-8.064, 0.014, 11.033], [-3.957, 6.952, 11.068], [-5.967, 3.49, 11.154], [-0.062, 6.912, 11.131], [-1.986, 3.478, 11.208], [-8.072, 4.618, 11.744], [-10.097, 1.183, 11.741], [-6.007, 1.094, 11.824], [-3.975, 4.703, 12.071], [-11.993, 4.62, 12.043], [-2.011, 1.159, 12.062], [-8.516, 4.404, 14.107], [-10.749, 1.539, 14.104], [-6.205, 0.454, 14.152], [-3.958, 5.174, 14.555], [-11.584, 4.238, 14.546], [-1.811, 1.139, 14.581], [-8.838, 6.915, 14.837], [-6.552, 2.902, 14.953], [-1.947, 3.675, 15.618], [-4.192, 0.826, 15.731], [-11.535, 6.527, 15.681], [-6.505, 5.253, 15.796], [-9.054, 2.397, 15.815], [-11.833, 2.125, 16.417], [-9.38, 4.908, 16.57], [-2.151, 6.227, 16.58], [-6.918, 0.758, 16.68], [-4.535, 3.464, 16.682], [-2.45, 1.849, 17.452], [-12.121, 4.628, 17.427], [-7.247, 3.262, 17.584], [-4.814, 6.021, 17.565], [-9.706, 0.453, 17.479], [-5.111, 1.605, 18.409], [-2.708, 4.393, 18.352], [-10.037, 3.034, 18.32], [-7.583, 5.814, 18.397], [-0.348, 0.273, 18.298], [-3.045, 7.005, 19.283], [-0.658, 2.834, 19.271], [-7.9, 1.421, 19.301], [-5.466, 4.213, 19.296], [-10.318, 5.594, 19.268], [-0.981, 5.405, 20.13], [-10.635, 1.205, 20.134], [-5.815, 6.755, 20.188], [-3.383, 2.616, 20.163], [-8.241, 3.962, 20.148], [-1.321, 1.011, 21.006], [-10.965, 3.76, 21.053], [-6.157, 2.374, 21.044], [-3.743, 5.166, 21.011], [-8.567, 6.516, 21.049], [-4.06, 0.814, 21.947], [-1.628, 3.62, 21.942], [-8.923, 2.154, 22.003], [-6.481, 4.912, 21.99], [-11.291, 6.366, 21.968], [-1.977, 6.152, 22.747], [-11.638, 1.948, 22.806], [-6.753, 0.543, 22.81], [-4.342, 3.38, 22.823], [-9.174, 4.676, 22.817]]}, "structure_relaxed_in_r2scan": {"lattice_angstrom": [[0.0, 6.951, 0.0], [-12.04, 0.0, 0.0], [2.943, 1.443, 40.051]], "species": ["Ti", "Ti", "Ti", "Ti", "Ti", "Ga", "Ga", "Ga", "Ga", "Ga", "Ga", "Ga", "Ga", "Ga", "Ga", "Ga", "Ge", "Ge", "Ge", "Ge", "Ge", "Ge", "Ge", "Ge", "Ge", "Ge", "Ge", "Ge", "Ge", "Ge", "Ge", "Ge", "Ge", "Ge", "Ge", "Ge", "Ge", "Ge", "Ge", "Ge", "Ge", "Ge", "Ge", "Ge", "Ge", "Ge", "Ge", "Ge", "Ge", "Ge", "Ge", "Ge", "Ge", "Ge", "Ge", "Ge", "Ge", "Ge", "Ge", "Ge", "Ge", "Ge", "Ge", "Ge", "Ge", "Ge", "Ge", "Ge", "Ge", "Ge", "Ge", "Ge", "Ge", "Ge", "Ge", "Ge", "Ge", "Ge", "Ge", "Ge", "Ge", "Ge", "Ge", "Ge", "Ge", "Ge", "Ge", "Ge", "Ge", "Ge", "Ge", "Ge", "Ge", "Ge", "Ge", "Ge", "Ge", "Ge", "Ge", "Ge", "Ge", "Ge", "Ge", "Ge", "Ge", "Ge", "Ge", "Ga", "Ge", "Ge", "Ge", "Ge", "Ga", "Ge", "Ga", "Ga", "Ga", "Ga", "Ga", "Ga", "Ga", "Ga", "Ga", "Ga", "Ga", "Ti", "Ti", "Ti", "Ti", "Ti", "Ga", "Ga", "Ga", "Ga", "Ga", "Ga", "Ga", "Ga", "Ga", "Ga", "Ga", "Ga", "Ga", "Ga", "Ga", "Ti", "Ti", "Ti", "Ti", "Ti", "Ga", "Ga", "Ga", "Ga", "Ga", "Ga", "Ga", "Ga", "Ga", "Ga", "Ga", "Ga", "Ga", "Ga", "Ga"], "cartesian_positions_angstrom": [[-5.258, 0.402, -16.377], [-7.609, 4.486, -16.388], [-0.359, 5.712, -16.3], [-2.779, 3.101, -16.275], [-10.09, 1.585, -16.28], [-10.132, 4.094, -15.443], [-3.577, 5.605, -15.396], [-7.96, 0.097, -15.448], [-1.008, 1.065, -15.328], [-5.592, 3.105, -15.401], [-8.089, 2.557, -14.438], [-10.414, 6.47, -14.439], [-0.263, 3.239, -14.394], [-6.049, 5.704, -14.325], [-3.897, 1.568, -14.287], [-1.523, 5.488, -14.034], [-10.056, 5.9, -12.013], [-0.031, 2.44, -11.967], [-8.016, 2.361, -11.974], [-6.019, 5.774, -11.891], [-3.984, 2.251, -11.909], [-2.03, 5.778, -11.717], [-10.028, 3.554, -11.16], [-8.034, 6.986, -11.128], [-6.0, 3.45, -11.101], [-12.042, 0.081, -11.092], [-2.028, 3.447, -10.982], [-4.05, 6.937, -10.995], [-10.027, 3.504, -8.662], [-8.031, 6.96, -8.647], [-6.013, 3.46, -8.627], [-12.024, 0.041, -8.612], [-2.011, 3.457, -8.547], [-4.022, 6.934, -8.555], [-8.02, 4.639, -7.81], [-12.031, 4.65, -7.806], [-10.018, 1.185, -7.801], [-6.032, 1.152, -7.785], [-4.023, 4.615, -7.772], [-2.006, 1.141, -7.769], [-6.02, 1.158, -5.325], [-8.027, 4.634, -5.325], [-2.007, 1.158, -5.325], [-4.013, 4.634, -5.325], [-10.033, 1.158, -5.325], [0.0, 4.634, -5.325], [-4.013, 2.317, -4.506], [-6.02, 5.793, -4.506], [0.0, 2.317, -4.506], [-2.007, 5.793, -4.506], [-8.027, 2.317, -4.506], [-10.033, 5.793, -4.506], [-4.013, 2.317, -2.048], [-6.02, 5.793, -2.048], [0.0, 2.317, -2.048], [-2.007, 5.793, -2.048], [-8.027, 2.317, -2.048], [-10.033, 5.793, -2.048], [-2.007, 3.476, -1.229], [-4.013, 6.951, -1.229], [-10.033, 3.476, -1.229], [0.0, 6.951, -1.229], [-6.02, 3.476, -1.229], [-8.027, 6.951, -1.229], [-2.007, 3.476, 1.229], [-4.013, 6.951, 1.229], [-10.033, 3.476, 1.229], [0.0, 6.951, 1.229], [-6.02, 3.476, 1.229], [-8.027, 6.951, 1.229], [0.0, 4.634, 2.048], [-2.007, 1.158, 2.048], [-8.027, 4.634, 2.048], [-10.033, 1.158, 2.048], [-4.013, 4.634, 2.048], [-6.02, 1.158, 2.048], [0.0, 4.634, 4.506], [-2.007, 1.158, 4.506], [-8.027, 4.634, 4.506], [-10.033, 1.158, 4.506], [-4.013, 4.634, 4.506], [-6.02, 1.158, 4.506], [-10.033, 5.793, 5.325], [0.0, 2.317, 5.325], [-6.02, 5.793, 5.325], [-8.027, 2.317, 5.325], [-2.007, 5.793, 5.325], [-4.013, 2.317, 5.325], [-10.042, 5.812, 7.77], [-8.002, 2.333, 7.787], [-6.007, 5.799, 7.796], [-2.002, 5.77, 7.784], [-3.99, 2.325, 7.802], [-0.016, 2.3, 7.8], [-10.037, 3.484, 8.528], [-8.028, 0.006, 8.579], [-3.982, 6.949, 8.601], [-5.985, 3.484, 8.643], [-0.019, 6.923, 8.632], [-1.999, 3.474, 8.686], [-10.05, 3.506, 10.955], [-8.037, 0.033, 11.033], [-3.941, 6.937, 11.061], [-5.95, 3.493, 11.135], [-0.023, 6.923, 11.109], [-1.977, 3.471, 11.198], [-8.031, 4.643, 11.737], [-10.067, 1.2, 11.742], [-5.972, 1.107, 11.778], [-3.967, 4.691, 12.059], [-11.98, 4.622, 11.977], [-1.984, 1.14, 12.005], [-8.558, 4.388, 14.082], [-10.78, 1.582, 14.085], [-6.192, 0.559, 14.121], [-3.836, 5.111, 14.553], [-11.599, 4.222, 14.442], [-1.676, 1.081, 14.494], [-8.851, 6.902, 14.776], [-6.617, 2.924, 14.866], [-1.914, 3.614, 15.61], [-4.124, 0.877, 15.705], [-11.553, 6.476, 15.678], [-6.466, 5.209, 15.843], [-9.068, 2.36, 15.857], [-11.828, 2.113, 16.385], [-9.377, 4.903, 16.523], [-2.168, 6.232, 16.581], [-6.933, 0.707, 16.612], [-4.544, 3.461, 16.68], [-2.458, 1.863, 17.467], [-12.155, 4.624, 17.429], [-7.267, 3.255, 17.549], [-4.812, 6.046, 17.564], [-9.721, 0.438, 17.49], [-5.172, 1.62, 18.398], [-2.742, 4.418, 18.356], [-10.064, 3.037, 18.306], [-7.623, 5.826, 18.404], [-0.363, 0.278, 18.284], [-3.064, 7.003, 19.296], [-0.655, 2.83, 19.278], [-7.902, 1.406, 19.307], [-5.489, 4.208, 19.282], [-10.319, 5.569, 19.274], [-0.982, 5.416, 20.124], [-10.647, 1.198, 20.131], [-5.83, 6.76, 20.193], [-3.411, 2.622, 20.141], [-8.264, 3.951, 20.135], [-1.351, 1.025, 20.993], [-10.986, 3.756, 21.052], [-6.194, 2.392, 21.046], [-3.778, 5.172, 21.011], [-8.583, 6.526, 21.05], [-4.086, 0.836, 21.949], [-1.633, 3.618, 21.934], [-8.944, 2.146, 22.0], [-6.519, 4.921, 21.986], [-11.3, 6.348, 21.963], [-1.989, 6.141, 22.722], [-11.665, 1.92, 22.811], [-6.759, 0.539, 22.82], [-4.365, 3.378, 22.821], [-9.188, 4.672, 22.83]]}}, {"contact_face": "(101)", "contact_strains_percent": [4.0, -6.2], "area_angstrom2": 69.7, "formula": "Ga43Ge80Ti12", "electron_barrier_eV": 0.74, "hole_barrier_eV": -0.09, "interface_energy_J_per_m2": 1.05, "k_mesh": [4, 4, 1], "largest_force_eV_per_angstrom": 0.094, "relaxation_settled": true, "thickest_mixed_layer_angstrom": 0.0, "contact_atoms": 55, "contact_atoms_over_3.6_angstrom_from_the_semiconductors": 44, "structure_from_the_learned_potential": {"lattice_angstrom": [[0.0, 6.951, 0.0], [-10.033, -3.476, 0.0], [-4.226, -0.644, 39.951]], "species": ["Ti", "Ti", "Ti", "Ti", "Ga", "Ga", "Ga", "Ga", "Ga", "Ga", "Ga", "Ga", "Ga", "Ga", "Ge", "Ge", "Ge", "Ge", "Ge", "Ge", "Ge", "Ge", "Ge", "Ge", "Ge", "Ge", "Ge", "Ge", "Ge", "Ge", "Ge", "Ge", "Ge", "Ge", "Ge", "Ge", "Ge", "Ge", "Ge", "Ge", "Ge", "Ge", "Ge", "Ge", "Ge", "Ge", "Ge", "Ge", "Ge", "Ge", "Ge", "Ge", "Ge", "Ge", "Ge", "Ge", "Ge", "Ge", "Ge", "Ge", "Ge", "Ge", "Ge", "Ge", "Ge", "Ge", "Ge", "Ge", "Ge", "Ge", "Ge", "Ge", "Ge", "Ge", "Ge", "Ge", "Ge", "Ge", "Ge", "Ge", "Ge", "Ge", "Ge", "Ge", "Ge", "Ge", "Ge", "Ge", "Ge", "Ge", "Ge", "Ge", "Ge", "Ge", "Ga", "Ga", "Ga", "Ga", "Ga", "Ga", "Ga", "Ga", "Ga", "Ti", "Ti", "Ti", "Ti", "Ga", "Ga", "Ga", "Ga", "Ga", "Ga", "Ga", "Ga", "Ga", "Ga", "Ga", "Ga", "Ti", "Ti", "Ti", "Ti", "Ga", "Ga", "Ga", "Ga", "Ga", "Ga", "Ga", "Ga", "Ga", "Ga", "Ga", "Ga"], "cartesian_positions_angstrom": [[-3.16, 3.452, -16.533], [-5.708, 0.851, -16.536], [-0.568, 6.032, -16.489], [-8.079, -1.85, -16.42], [-8.382, 0.706, -15.679], [-5.823, 3.554, -15.62], [-3.887, -0.961, -15.568], [-1.432, 1.44, -15.528], [-0.87, 3.843, -14.955], [-8.22, 2.973, -14.552], [-6.335, -0.892, -14.435], [-4.1, 1.77, -14.517], [-1.825, 6.083, -14.168], [-9.264, -1.49, -14.113], [-8.049, 2.377, -12.057], [-4.033, 2.249, -12.057], [-6.03, -1.127, -11.985], [-9.967, -1.199, -11.805], [-2.007, 5.82, -11.794], [-6.018, 3.482, -11.176], [-2.03, 3.432, -11.16], [-7.992, 0.07, -11.077], [-4.048, 0.007, -11.043], [-9.996, 3.446, -10.961], [-6.011, 3.483, -8.677], [-2.016, 3.454, -8.667], [-8.012, 0.032, -8.61], [-4.031, -0.003, -8.594], [-10.014, 3.466, -8.532], [-4.011, 4.622, -7.798], [-7.998, -2.299, -7.791], [-10.045, 1.135, -7.782], [-2.013, 1.153, -7.785], [-6.017, 1.186, -7.78], [-8.027, -2.317, -5.325], [-4.013, 4.634, -5.325], [-6.02, 1.158, -5.325], [0.0, 4.634, -5.325], [-2.007, 1.158, -5.325], [-6.02, -1.158, -4.506], [-2.007, 5.793, -4.506], [-4.013, 2.317, -4.506], [-8.027, 2.317, -4.506], [0.0, 2.317, -4.506], [-6.02, -1.158, -2.048], [-2.007, 5.793, -2.048], [-4.013, 2.317, -2.048], [-8.027, 2.317, -2.048], [0.0, 2.317, -2.048], [-4.013, 0.0, -1.229], [0.0, 6.951, -1.229], [-2.007, 3.476, -1.229], [-6.02, 3.476, -1.229], [-8.027, 0.0, -1.229], [-4.013, 0.0, 1.229], [0.0, 6.951, 1.229], [-2.007, 3.476, 1.229], [-6.02, 3.476, 1.229], [-8.027, 0.0, 1.229], [-2.007, 1.158, 2.048], [-8.027, -2.317, 2.048], [0.0, 4.634, 2.048], [-4.013, 4.634, 2.048], [-6.02, 1.158, 2.048], [-2.007, 1.158, 4.506], [-8.027, -2.317, 4.506], [0.0, 4.634, 4.506], [-4.013, 4.634, 4.506], [-6.02, 1.158, 4.506], [0.0, 2.317, 5.325], [-6.02, -1.158, 5.325], [-8.027, 2.317, 5.325], [-2.007, 5.793, 5.325], [-4.013, 2.317, 5.325], [-6.02, -1.141, 7.776], [-8.036, 2.333, 7.781], [-4.012, 2.323, 7.785], [-2.022, 5.781, 7.799], [-0.004, 2.296, 7.799], [-8.03, 0.017, 8.584], [-6.02, 3.495, 8.589], [-4.024, 0.014, 8.63], [-0.021, 6.922, 8.658], [-2.002, 3.459, 8.645], [-8.027, 0.034, 11.032], [-6.01, 3.505, 11.039], [-4.04, 0.026, 11.101], [-0.038, 6.898, 11.144], [-2.001, 3.434, 11.125], [-8.042, -2.295, 11.825], [-4.002, 4.653, 11.903], [-6.053, 1.228, 11.939], [-2.044, 1.118, 12.026], [-10.026, 1.066, 12.036], [-8.412, -2.049, 14.194], [-3.817, 4.711, 14.332], [-6.167, 1.861, 14.343], [-9.62, 0.263, 14.445], [-1.918, 0.7, 14.496], [-6.232, 4.865, 15.313], [-9.214, 2.523, 15.411], [-4.432, 0.246, 15.488], [-1.999, 3.159, 15.458], [-7.283, 0.365, 16.28], [-9.922, -2.081, 16.295], [-2.2, 5.694, 16.376], [-4.68, 2.955, 16.368], [-2.627, 1.255, 17.249], [-10.113, 0.428, 17.231], [-5.019, -1.398, 17.408], [-7.425, 3.01, 17.175], [-5.414, 1.194, 18.113], [-2.862, 3.826, 18.113], [-7.895, -1.428, 18.035], [-0.282, 6.425, 18.057], [-3.161, -0.512, 19.048], [-0.721, 2.086, 18.959], [-5.71, 3.794, 19.09], [-8.199, 1.247, 18.934], [-1.037, 4.666, 19.89], [-8.555, 3.795, 19.882], [-3.572, 2.043, 19.917], [-6.067, -0.57, 19.904], [-1.392, 0.279, 20.745], [-8.944, -0.577, 20.653], [-3.871, 4.641, 20.817], [-6.443, 1.987, 20.786], [-4.238, 0.29, 21.75], [-1.72, 2.843, 21.68], [-6.757, 4.651, 21.717], [-9.242, 2.01, 21.667], [-1.962, 5.465, 22.537], [-9.567, -2.334, 22.427], [-4.558, 2.843, 22.458], [-7.174, 0.22, 22.477]]}, "structure_relaxed_in_r2scan": {"lattice_angstrom": [[0.0, 6.951, 0.0], [-10.033, -3.476, 0.0], [-4.309, -0.692, 39.948]], "species": ["Ti", "Ti", "Ti", "Ti", "Ga", "Ga", "Ga", "Ga", "Ga", "Ga", "Ga", "Ga", "Ga", "Ga", "Ge", "Ge", "Ge", "Ge", "Ge", "Ge", "Ge", "Ge", "Ge", "Ge", "Ge", "Ge", "Ge", "Ge", "Ge", "Ge", "Ge", "Ge", "Ge", "Ge", "Ge", "Ge", "Ge", "Ge", "Ge", "Ge", "Ge", "Ge", "Ge", "Ge", "Ge", "Ge", "Ge", "Ge", "Ge", "Ge", "Ge", "Ge", "Ge", "Ge", "Ge", "Ge", "Ge", "Ge", "Ge", "Ge", "Ge", "Ge", "Ge", "Ge", "Ge", "Ge", "Ge", "Ge", "Ge", "Ge", "Ge", "Ge", "Ge", "Ge", "Ge", "Ge", "Ge", "Ge", "Ge", "Ge", "Ge", "Ge", "Ge", "Ge", "Ge", "Ge", "Ge", "Ge", "Ge", "Ge", "Ge", "Ge", "Ge", "Ge", "Ga", "Ga", "Ga", "Ga", "Ga", "Ga", "Ga", "Ga", "Ga", "Ti", "Ti", "Ti", "Ti", "Ga", "Ga", "Ga", "Ga", "Ga", "Ga", "Ga", "Ga", "Ga", "Ga", "Ga", "Ga", "Ti", "Ti", "Ti", "Ti", "Ga", "Ga", "Ga", "Ga", "Ga", "Ga", "Ga", "Ga", "Ga", "Ga", "Ga", "Ga"], "cartesian_positions_angstrom": [[-3.12, 3.509, -16.515], [-5.694, 0.895, -16.542], [-0.446, 6.109, -16.427], [-8.052, -1.803, -16.439], [-8.34, 0.756, -15.688], [-5.809, 3.575, -15.591], [-4.002, -0.945, -15.456], [-1.548, 1.488, -15.459], [-0.794, 3.868, -14.9], [-8.148, 2.985, -14.459], [-6.455, -0.936, -14.387], [-4.164, 1.807, -14.465], [-1.885, 6.053, -14.175], [-9.288, -1.564, -14.121], [-8.058, 2.37, -11.991], [-4.044, 2.254, -12.018], [-6.047, -1.129, -11.947], [-9.976, -1.222, -11.806], [-2.023, 5.796, -11.786], [-6.028, 3.475, -11.152], [-2.027, 3.419, -11.153], [-8.011, 0.047, -11.062], [-4.05, -0.003, -11.046], [-10.022, 3.43, -10.961], [-6.014, 3.481, -8.659], [-2.019, 3.453, -8.657], [-8.023, 0.036, -8.598], [-4.034, -0.004, -8.592], [-10.028, 3.464, -8.532], [-4.014, 4.619, -7.802], [-8.009, -2.306, -7.796], [-10.053, 1.133, -7.781], [-2.019, 1.151, -7.785], [-6.02, 1.176, -7.781], [-8.027, -2.317, -5.325], [-4.013, 4.634, -5.325], [-6.02, 1.158, -5.325], [0.0, 4.634, -5.325], [-2.007, 1.158, -5.325], [-6.02, -1.158, -4.506], [-2.007, 5.793, -4.506], [-4.013, 2.317, -4.506], [-8.027, 2.317, -4.506], [0.0, 2.317, -4.506], [-6.02, -1.158, -2.048], [-2.007, 5.793, -2.048], [-4.013, 2.317, -2.048], [-8.027, 2.317, -2.048], [0.0, 2.317, -2.048], [-4.013, 0.0, -1.229], [0.0, 6.951, -1.229], [-2.007, 3.476, -1.229], [-6.02, 3.476, -1.229], [-8.027, 0.0, -1.229], [-4.013, 0.0, 1.229], [0.0, 6.951, 1.229], [-2.007, 3.476, 1.229], [-6.02, 3.476, 1.229], [-8.027, 0.0, 1.229], [-2.007, 1.158, 2.048], [-8.027, -2.317, 2.048], [0.0, 4.634, 2.048], [-4.013, 4.634, 2.048], [-6.02, 1.158, 2.048], [-2.007, 1.158, 4.506], [-8.027, -2.317, 4.506], [0.0, 4.634, 4.506], [-4.013, 4.634, 4.506], [-6.02, 1.158, 4.506], [0.0, 2.317, 5.325], [-6.02, -1.158, 5.325], [-8.027, 2.317, 5.325], [-2.007, 5.793, 5.325], [-4.013, 2.317, 5.325], [-6.014, -1.141, 7.777], [-8.032, 2.329, 7.781], [-4.007, 2.323, 7.788], [-2.018, 5.783, 7.802], [0.005, 2.301, 7.802], [-8.021, 0.011, 8.578], [-6.018, 3.492, 8.57], [-4.02, 0.011, 8.626], [-0.013, 6.919, 8.638], [-1.996, 3.457, 8.63], [-8.012, 0.02, 11.031], [-5.996, 3.492, 11.015], [-4.016, 0.011, 11.098], [-0.005, 6.888, 11.128], [-1.986, 3.422, 11.107], [-8.009, -2.312, 11.803], [-3.991, 4.629, 11.874], [-6.031, 1.214, 11.901], [-2.007, 1.098, 11.983], [-10.015, 1.056, 11.995], [-8.434, -2.015, 14.172], [-3.776, 4.603, 14.289], [-5.966, 1.864, 14.278], [-9.655, 0.278, 14.397], [-1.841, 0.648, 14.423], [-6.21, 4.912, 15.279], [-9.216, 2.528, 15.414], [-4.398, 0.209, 15.486], [-2.007, 3.119, 15.455], [-7.258, 0.392, 16.239], [-9.922, -2.071, 16.284], [-2.235, 5.684, 16.373], [-4.706, 2.96, 16.378], [-2.65, 1.252, 17.242], [-10.143, 0.446, 17.181], [-5.07, -1.391, 17.422], [-7.426, 3.037, 17.191], [-5.409, 1.184, 18.115], [-2.864, 3.82, 18.106], [-7.914, -1.37, 18.032], [-0.313, 6.454, 18.048], [-3.168, -0.528, 19.052], [-0.731, 2.086, 18.95], [-5.694, 3.777, 19.105], [-8.209, 1.262, 18.946], [-1.043, 4.678, 19.869], [-8.558, 3.818, 19.861], [-3.588, 2.039, 19.916], [-6.083, -0.572, 19.906], [-1.426, 0.288, 20.737], [-8.982, -0.556, 20.63], [-3.888, 4.647, 20.834], [-6.463, 1.99, 20.79], [-4.275, 0.291, 21.751], [-1.746, 2.846, 21.656], [-6.71, 4.614, 21.709], [-9.255, 2.013, 21.657], [-1.947, 5.463, 22.547], [-9.555, -2.344, 22.404], [-4.576, 2.838, 22.493], [-7.196, 0.179, 22.459]]}}], "notes_on_the_results": {"notes": ["at hole barriers under 0.02 eV the Fermi level is inside r²SCAN's own valence band, whose holes may hold the barrier up", "in 2 of its 4 cells the two crystals have mixed, so the interface isn't abrupt: the barrier there is that of the mixed layer found, and not of the contact's own crystal and face, and the interface energy includes the heat of that reaction, as far as this thin cell and short search let it go", "the search could add or remove atoms at the chemical potentials given, as if from a reservoir, and the interface energy includes what that gained; had the two crystals been their only source, with pure elements left over, the same cells would give 1.24 J/m², or less if those elements reacted in turn"]}, "run_times": ["structure search with the learned potential PET-MAD, 6 runs (130 to 194 atoms): 559 to 973 s each on 16 vCPUs (AMD EPYC, Intel Xeon).", "r²SCAN relaxation in our DFT code (189 atoms): 245 s on 60 vCPUs (Intel Xeon).", "r²SCAN single point in our DFT code (189 atoms): 716 s on 60 vCPUs (AMD EPYC).", "r²SCAN relaxation in our DFT code, 3 runs (130 to 165 atoms): 124 to 183 s each on 16 vCPUs (AMD EPYC, Intel Xeon).", "r²SCAN single point in our DFT code (130 atoms): 600 s on 16 vCPUs (Intel Xeon).", "r²SCAN single point in our DFT code, 2 runs (135 to 165 atoms): 156 to 262 s each on 60 vCPUs (Intel Xeon)."]}